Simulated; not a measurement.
{"material": "TaB₂ on Ge(110)", "family": "metallic compounds on silicon and germanium", "design": {"semiconductor": "Ge", "face": "(110)", "contact": "TaB2"}, "name": "TaB₂ on Ge(110)", "semiconductor": "Ge", "semiconductor_face": "(110)", "contact": "TaB2", "contact_structure": "AlB₂ type", "contact_space_group": "P6/mmm", "spin": "none, so any magnetic order is left out", "terminating_element": null, "segregated_element": null, "method": "Periodic cells of alternating semiconductor and contact, each with two interfaces and its own orientation of the contact, which takes the strain. The learned potential PET-MAD chose each cell's endings and arrangement. Our DFT code then relaxed all but the semiconductor's middle in r²SCAN (PAW, 480 eV). A barrier joins r²SCAN's Fermi level to the bulk's HSE06 band edges through the electrostatic potential in that middle, with spin–orbit coupling in the valence edge. It and the interface energy are means of the cell's two interfaces. The interface energy is against the bulk semiconductor and the strained contact, whose strain energy is the learned potential's, at the chemical potentials given, which are in the middle of any range that is left free, and against the pure element for any added atoms. That with no reservoir has each cell at the potentials that favour it least, of those that the two crystals allow. A relaxation has settled once its forces are under 0.12 eV/Å and the next step promises under 0.03 eV, or once they are under 0.35 eV/Å and two steps have gained under 0.03 eV.", "check_against_measurements": {"summary": "This method failed its comparison with measurements on such contacts. Against published barriers of 12 compound contacts on Si and Ge, half of them sputtered nitrides and most with one reading, it was 0.30 eV off (root mean square). The difference between two contacts was 0.36 eV off, which is worse than the 0.26 eV of predicting none, and had the right sign in only 7 of 18 pairs that differ by 0.2 eV or more. Three of the nitrides, including the worst miss, had an amorphous layer at the interface, which the calculation lacks, but it fails without them too. SiGe and interface energies are unchecked. So these values are this method's, and aren't known to be a real contact's.", "properties": {}}, "known_limit": "In the comparison with measurements, six of the seven contacts on Ge whose electron barriers were calculated under 0.35 eV measure 0.49 to 0.60 eV. So a low calculated electron barrier on Ge, or a high one for holes, is probably not a real contact's.", "notes": ["with one cell, the barrier is that of the arrangement found, and another search could give a different one", "every interface is clean and at 0 K; the search lets the outer 3 to 4 Å of each crystal mix, which for a reactive metal can take up most or all of the contact, as that may be only 11 Å thick", "the search is short and can miss the lowest arrangement, and the barriers have no image lowering or band bending", "the k-mesh is shifted to leave out the zone's centre, so states at a band's very edge aren't sampled; a negative barrier means that the Fermi level lies in the band, and its size is rough", "VASP supplied the band edges' small steps from the k-mesh to the true extrema, and the spin–orbit shift"], "electron_barrier_eV": 0.44, "hole_barrier_eV": 0.21, "hse06_band_gap_eV": 0.65, "interface_energy_J_per_m2": 1.41, "interface_energy_with_no_reservoir_J_per_m2": 2.22, "values_are": "means over the cells", "cells_without_a_result": 0, "barrier_standard_error_eV": 0.14, "barrier_standard_error_is": "from the 0.14 eV by which such a contact's cells usually scatter", "chemical_potentials_against_the_elements_eV": {"Ge": 0.0, "Ta": -1.02, "B": -0.51}, "cells": [{"contact_face": "(10-10)", "contact_strains_percent": [-0.0, -0.9], "area_angstrom2": 91.1, "formula": "B90Ge100Ta54", "electron_barrier_eV": 0.44, "hole_barrier_eV": 0.21, "interface_energy_J_per_m2": 1.41, "depth_of_the_deepest_atom_whose_bonding_differs_from_the_bulks_angstrom": 6.0, "k_mesh": [4, 4, 1], "largest_force_eV_per_angstrom": 0.119, "relaxation_settled": true, "thickest_mixed_layer_angstrom": 0.0, "contact_atoms": 144, "contact_atoms_over_3.6_angstrom_from_the_semiconductors": 104, "structure_from_the_learned_potential": {"lattice_angstrom": [[8.027, 5.676, 0.0], [-8.027, 5.676, 0.0], [-0.924, 1.31, 39.877]], "species": ["Ta", "Ta", "Ta", "Ta", "Ta", "Ta", "Ta", "Ta", "Ta", "B", "B", "B", "B", "B", "B", "B", "B", "B", "B", "B", "B", "B", "B", "B", "B", "B", "B", "Ta", "Ta", "Ta", "Ta", "Ta", "Ta", "Ta", "Ta", "Ta", "Ge", "Ge", "Ge", "Ge", "Ge", "Ge", "Ge", "Ge", "Ge", "Ge", "Ge", "Ge", "Ge", "Ge", "Ge", "Ge", "Ge", "Ge", "Ge", "Ge", "Ge", "Ge", "Ge", "Ge", "Ge", "Ge", "Ge", "Ge", "Ge", "Ge", "Ge", "Ge", "Ge", "Ge", "Ge", "Ge", "Ge", "Ge", "Ge", "Ge", "Ge", "Ge", "Ge", "Ge", "Ge", "Ge", "Ge", "Ge", "Ge", "Ge", "Ge", "Ge", "Ge", "Ge", "Ge", "Ge", "Ge", "Ge", "Ge", "Ge", "Ge", "Ge", "Ge", "Ge", "Ge", "Ge", "Ge", "Ge", "Ge", "Ge", "Ge", "Ge", "Ge", "Ge", "Ge", "Ge", "Ge", "Ge", "Ge", "Ge", "Ge", "Ge", "Ge", "Ge", "Ge", "Ge", "Ge", "Ge", "Ge", "Ge", "Ge", "Ge", "Ge", "Ge", "Ge", "Ge", "Ge", "Ge", "Ge", "Ge", "Ta", "Ta", "Ta", "Ta", "Ta", "Ta", "Ta", "Ta", "Ta", "B", "B", "B", "B", "B", "B", "B", "B", "B", "B", "B", "B", "B", "B", "B", "B", "B", "B", "Ta", "Ta", "Ta", "Ta", "Ta", "Ta", "Ta", "Ta", "Ta", "B", "B", "B", "B", "B", "B", "B", "B", "B", "B", "B", "B", "B", "B", "B", "B", "B", "B", "Ta", "Ta", "Ta", "Ta", "Ta", "Ta", "Ta", "Ta", "Ta", "B", "B", "B", "B", "B", "B", "B", "B", "B", "B", "B", "B", "B", "B", "B", "B", "B", "B", "Ta", "Ta", "Ta", "Ta", "Ta", "Ta", "Ta", "Ta", "Ta", "B", "B", "B", "B", "B", "B", "B", "B", "B", "B", "B", "B", "B", "B", "B", "B", "B", "B"], "cartesian_positions_angstrom": [[0.565, 1.344, -16.748], [5.91, 5.126, -16.749], [1.45, 5.757, -16.748], [-1.219, 3.862, -16.75], [3.234, 3.239, -16.75], [4.132, 7.65, -16.748], [-3.006, 6.388, -16.748], [-0.333, 8.279, -16.74], [-5.678, 4.497, -16.74], [-3.441, 4.182, -15.84], [-2.574, 8.592, -15.841], [-5.227, 6.712, -15.837], [-0.788, 6.062, -15.838], [-1.662, 1.656, -15.832], [1.005, 3.549, -15.832], [3.673, 5.442, -15.831], [0.116, 10.479, -15.816], [1.895, 7.97, -15.816], [-4.327, 5.452, -14.94], [-1.686, 7.321, -14.94], [1.899, 2.293, -14.936], [0.115, 4.804, -14.936], [7.256, 6.07, -14.927], [4.563, 4.182, -14.928], [2.785, 6.704, -14.926], [-2.549, 2.916, -14.927], [1.006, 9.224, -14.846], [-6.542, 5.774, -14.151], [0.53, 6.997, -14.152], [5.022, 6.387, -14.136], [-1.267, 9.538, -14.136], [3.28, 8.911, -14.136], [-2.1, 5.108, -14.121], [-3.911, 7.666, -14.122], [2.333, 4.506, -14.117], [-0.318, 2.592, -14.117], [-4.298, 5.375, -12.532], [-1.71, 7.394, -12.532], [2.732, 6.795, -12.537], [7.311, 5.975, -12.537], [1.006, 9.219, -12.448], [0.084, 4.79, -12.441], [1.936, 2.301, -12.442], [4.457, 4.336, -12.319], [-2.449, 2.758, -12.323], [-1.945, 7.024, -10.067], [-4.072, 5.752, -10.063], [2.118, 6.866, -10.05], [-0.105, 0.231, -10.045], [0.031, 5.546, -10.032], [1.978, 1.554, -10.033], [4.157, 5.495, -9.979], [-2.144, 1.604, -9.981], [2.006, 8.484, -8.114], [0.007, 9.961, -8.113], [-1.943, 8.472, -8.054], [-4.073, 4.3, -8.055], [2.016, 2.87, -7.988], [-0.006, 4.226, -7.989], [-2.073, 2.919, -7.956], [4.083, 4.176, -7.956], [2.007, 7.095, -6.02], [-2.007, 7.095, -6.02], [6.02, 7.095, -6.02], [-6.02, 7.095, -6.02], [-4.013, 5.676, -6.02], [0.0, 0.0, -6.02], [0.0, 5.676, -6.02], [4.013, 5.676, -6.02], [-4.013, 4.257, -4.013], [0.0, 9.932, -4.013], [0.0, 4.257, -4.013], [4.013, 4.257, -4.013], [-2.007, 8.514, -4.013], [2.007, 2.838, -4.013], [2.007, 8.514, -4.013], [-2.007, 2.838, -4.013], [-2.007, 7.095, -2.007], [-6.02, 7.095, -2.007], [2.007, 7.095, -2.007], [6.02, 7.095, -2.007], [-8.027, 5.676, -2.007], [4.013, 5.676, -2.007], [-4.013, 5.676, -2.007], [0.0, 5.676, -2.007], [0.0, 9.932, 0.0], [4.013, 4.257, 0.0], [-4.013, 4.257, 0.0], [0.0, 4.257, 0.0], [2.007, 2.838, 0.0], [-2.007, 2.838, 0.0], [-2.007, 8.514, 0.0], [2.007, 8.514, 0.0], [-6.02, 7.095, 2.007], [6.02, 7.095, 2.007], [-2.007, 7.095, 2.007], [2.007, 7.095, 2.007], [4.013, 5.676, 2.007], [0.0, 5.676, 2.007], [-8.027, 5.676, 2.007], [-4.013, 5.676, 2.007], [4.013, 4.257, 4.013], [0.0, 4.257, 4.013], [0.0, 9.932, 4.013], [-4.013, 4.257, 4.013], [-2.007, 2.838, 4.013], [2.007, 8.514, 4.013], [2.007, 2.838, 4.013], [-2.007, 8.514, 4.013], [6.02, 7.095, 6.02], [2.007, 7.095, 6.02], [-6.02, 7.095, 6.02], [-2.007, 7.095, 6.02], [0.0, 5.676, 6.02], [-4.013, 5.676, 6.02], [4.013, 5.676, 6.02], [0.0, 0.0, 6.02], [-4.033, 4.356, 8.134], [-0.037, 9.888, 8.042], [-0.047, 4.351, 8.143], [1.912, 2.818, 8.165], [4.045, 4.219, 8.085], [-2.024, 2.765, 8.18], [-8.081, 6.623, 8.823], [-1.997, 8.376, 8.157], [2.009, 8.542, 8.02], [4.436, 6.326, 9.605], [-4.271, 5.397, 10.588], [0.101, 4.909, 10.702], [1.885, 2.31, 10.786], [2.156, 7.26, 10.186], [0.907, 9.416, 10.855], [-1.746, 7.379, 10.627], [4.479, 4.146, 10.959], [-2.582, 3.002, 10.891], [7.186, 6.109, 11.017], [-3.928, 7.654, 12.442], [-6.556, 5.824, 12.457], [-1.271, 9.562, 12.459], [-0.347, 2.689, 12.466], [-2.133, 5.191, 12.438], [2.272, 4.538, 12.457], [0.525, 7.074, 12.392], [4.967, 6.438, 12.435], [3.202, 8.957, 12.412], [4.524, 4.22, 13.233], [0.978, 9.278, 13.199], [1.877, 2.352, 13.251], [-2.591, 2.973, 13.226], [-4.368, 5.476, 13.246], [-1.699, 7.373, 13.238], [7.224, 6.13, 13.248], [0.078, 4.875, 13.254], [2.753, 6.746, 13.214], [-2.604, 8.63, 14.149], [0.088, 10.537, 14.135], [-5.259, 6.753, 14.166], [-1.704, 1.71, 14.142], [0.979, 3.61, 14.163], [-0.806, 6.128, 14.147], [3.638, 5.486, 14.148], [-3.483, 4.225, 14.14], [1.862, 8.014, 14.126], [3.206, 3.282, 15.056], [0.535, 1.397, 15.058], [5.876, 5.172, 15.048], [-0.356, 8.326, 15.047], [-1.255, 3.921, 15.059], [-3.033, 6.43, 15.061], [-5.708, 4.538, 15.052], [1.416, 5.814, 15.056], [4.094, 7.702, 15.053], [3.647, 5.491, 15.958], [0.975, 3.603, 15.968], [-1.703, 1.706, 15.957], [1.866, 8.013, 15.951], [-0.809, 6.124, 15.964], [-3.485, 4.226, 15.961], [0.083, 10.535, 15.953], [-2.593, 8.642, 15.96], [-5.268, 6.75, 15.967], [2.758, 6.754, 16.854], [0.082, 4.862, 16.86], [-2.594, 2.967, 16.856], [0.974, 9.274, 16.853], [-1.699, 7.384, 16.857], [-4.378, 5.487, 16.858], [7.216, 6.12, 16.852], [4.541, 4.23, 16.856], [1.867, 2.338, 16.861], [0.532, 7.071, 17.748], [-2.146, 5.176, 17.751], [3.204, 8.959, 17.747], [-1.252, 9.592, 17.747], [-3.928, 7.698, 17.75], [-6.606, 5.806, 17.748], [4.989, 6.438, 17.747], [2.315, 4.548, 17.75], [-0.363, 2.653, 17.75], [2.758, 6.753, 18.646], [0.082, 4.861, 18.648], [-2.594, 2.967, 18.647], [0.974, 9.275, 18.646], [-1.7, 7.384, 18.648], [-4.379, 5.489, 18.648], [7.216, 6.12, 18.646], [4.543, 4.23, 18.647], [1.865, 2.337, 18.649], [1.866, 8.014, 19.541], [-0.809, 6.122, 19.539], [-3.487, 4.228, 19.539], [0.082, 10.535, 19.541], [-2.592, 8.645, 19.539], [-5.27, 6.751, 19.54], [-1.702, 1.705, 19.54], [3.651, 5.492, 19.539], [0.973, 3.598, 19.539], [-0.36, 8.331, 20.435], [-3.038, 6.437, 20.432], [-5.715, 4.545, 20.435], [5.882, 5.177, 20.435], [3.206, 3.285, 20.433], [0.528, 1.391, 20.435], [4.097, 7.699, 20.434], [1.422, 5.808, 20.432], [-1.254, 3.914, 20.432], [1.864, 8.015, 21.334], [-0.81, 6.121, 21.328], [-3.485, 4.228, 21.329], [0.082, 10.536, 21.335], [-2.592, 8.645, 21.33], [-5.271, 6.751, 21.33], [-1.701, 1.704, 21.334], [3.648, 5.492, 21.329], [0.973, 3.599, 21.328], [0.972, 9.277, 22.237], [-1.704, 7.381, 22.223], [-4.377, 5.49, 22.223], [7.217, 6.117, 22.237], [4.54, 4.229, 22.224], [1.866, 2.338, 22.223], [-2.592, 2.966, 22.226], [2.755, 6.753, 22.226], [0.081, 4.86, 22.223]]}, "structure_relaxed_in_r2scan": {"lattice_angstrom": [[8.027, 5.676, 0.0], [-8.027, 5.676, 0.0], [-0.912, 1.278, 39.856]], "species": ["Ta", "Ta", "Ta", "Ta", "Ta", "Ta", "Ta", "Ta", "Ta", "B", "B", "B", "B", "B", "B", "B", "B", "B", "B", "B", "B", "B", "B", "B", "B", "B", "B", "Ta", "Ta", "Ta", "Ta", "Ta", "Ta", "Ta", "Ta", "Ta", "Ge", "Ge", "Ge", "Ge", "Ge", "Ge", "Ge", "Ge", "Ge", "Ge", "Ge", "Ge", "Ge", "Ge", "Ge", "Ge", "Ge", "Ge", "Ge", "Ge", "Ge", "Ge", "Ge", "Ge", "Ge", "Ge", "Ge", "Ge", "Ge", "Ge", "Ge", "Ge", "Ge", "Ge", "Ge", "Ge", "Ge", "Ge", "Ge", "Ge", "Ge", "Ge", "Ge", "Ge", "Ge", "Ge", "Ge", "Ge", "Ge", "Ge", "Ge", "Ge", "Ge", "Ge", "Ge", "Ge", "Ge", "Ge", "Ge", "Ge", "Ge", "Ge", "Ge", "Ge", "Ge", "Ge", "Ge", "Ge", "Ge", "Ge", "Ge", "Ge", "Ge", "Ge", "Ge", "Ge", "Ge", "Ge", "Ge", "Ge", "Ge", "Ge", "Ge", "Ge", "Ge", "Ge", "Ge", "Ge", "Ge", "Ge", "Ge", "Ge", "Ge", "Ge", "Ge", "Ge", "Ge", "Ge", "Ge", "Ge", "Ta", "Ta", "Ta", "Ta", "Ta", "Ta", "Ta", "Ta", "Ta", "B", "B", "B", "B", "B", "B", "B", "B", "B", "B", "B", "B", "B", "B", "B", "B", "B", "B", "Ta", "Ta", "Ta", "Ta", "Ta", "Ta", "Ta", "Ta", "Ta", "B", "B", "B", "B", "B", "B", "B", "B", "B", "B", "B", "B", "B", "B", "B", "B", "B", "B", "Ta", "Ta", "Ta", "Ta", "Ta", "Ta", "Ta", "Ta", "Ta", "B", "B", "B", "B", "B", "B", "B", "B", "B", "B", "B", "B", "B", "B", "B", "B", "B", "B", "Ta", "Ta", "Ta", "Ta", "Ta", "Ta", "Ta", "Ta", "Ta", "B", "B", "B", "B", "B", "B", "B", "B", "B", "B", "B", "B", "B", "B", "B", "B", "B", "B"], "cartesian_positions_angstrom": [[0.544, 1.367, -16.764], [5.9, 5.146, -16.764], [1.444, 5.771, -16.773], [-1.236, 3.887, -16.767], [3.226, 3.252, -16.765], [4.116, 7.669, -16.773], [-3.02, 6.409, -16.774], [-0.342, 8.299, -16.764], [-5.697, 4.518, -16.768], [-3.458, 4.201, -15.83], [-2.58, 8.61, -15.828], [-5.242, 6.73, -15.826], [-0.789, 6.088, -15.829], [-1.683, 1.678, -15.798], [0.996, 3.57, -15.812], [3.667, 5.458, -15.813], [0.106, 10.504, -15.789], [1.881, 7.987, -15.807], [-4.339, 5.477, -14.961], [-1.696, 7.339, -14.961], [1.888, 2.315, -14.946], [0.11, 4.837, -14.949], [7.238, 6.098, -14.931], [4.553, 4.191, -14.942], [2.772, 6.715, -14.953], [-2.572, 2.947, -14.939], [0.995, 9.242, -14.882], [-6.544, 5.795, -14.114], [0.516, 7.027, -14.126], [4.982, 6.406, -14.098], [-1.267, 9.55, -14.101], [3.247, 8.934, -14.125], [-2.113, 5.142, -14.105], [-3.911, 7.669, -14.097], [2.322, 4.527, -14.07], [-0.332, 2.638, -14.061], [-4.311, 5.305, -12.452], [-1.707, 7.488, -12.433], [2.63, 6.972, -12.425], [7.273, 6.019, -12.487], [0.84, 9.497, -12.092], [0.062, 4.819, -12.381], [1.942, 2.346, -12.37], [4.404, 4.392, -12.247], [-2.46, 2.746, -12.223], [-1.927, 6.999, -10.018], [-4.065, 5.772, -10.028], [2.142, 6.866, -9.989], [-0.041, 0.107, -10.03], [0.063, 5.558, -9.997], [1.968, 1.532, -10.002], [4.155, 5.496, -9.922], [-2.084, 1.508, -9.947], [2.019, 8.48, -8.095], [0.024, 9.932, -8.069], [-1.935, 8.473, -8.04], [-4.058, 4.281, -8.054], [2.014, 2.868, -7.98], [-0.001, 4.214, -7.981], [-2.054, 2.897, -7.97], [4.084, 4.155, -7.937], [2.007, 7.095, -6.02], [-2.007, 7.095, -6.02], [6.02, 7.095, -6.02], [-6.02, 7.095, -6.02], [-4.013, 5.676, -6.02], [0.0, 0.0, -6.02], [0.0, 5.676, -6.02], [4.013, 5.676, -6.02], [-4.013, 4.257, -4.013], [0.0, 9.932, -4.013], [0.0, 4.257, -4.013], [4.013, 4.257, -4.013], [-2.007, 8.514, -4.013], [2.007, 2.838, -4.013], [2.007, 8.514, -4.013], [-2.007, 2.838, -4.013], [-2.007, 7.095, -2.007], [-6.02, 7.095, -2.007], [2.007, 7.095, -2.007], [6.02, 7.095, -2.007], [-8.027, 5.676, -2.007], [4.013, 5.676, -2.007], [-4.013, 5.676, -2.007], [0.0, 5.676, -2.007], [0.0, 9.932, 0.0], [4.013, 4.257, 0.0], [-4.013, 4.257, 0.0], [0.0, 4.257, 0.0], [2.007, 2.838, 0.0], [-2.007, 2.838, 0.0], [-2.007, 8.514, 0.0], [2.007, 8.514, 0.0], [-6.02, 7.095, 2.007], [6.02, 7.095, 2.007], [-2.007, 7.095, 2.007], [2.007, 7.095, 2.007], [4.013, 5.676, 2.007], [0.0, 5.676, 2.007], [-8.027, 5.676, 2.007], [-4.013, 5.676, 2.007], [4.013, 4.257, 4.013], [0.0, 4.257, 4.013], [0.0, 9.932, 4.013], [-4.013, 4.257, 4.013], [-2.007, 2.838, 4.013], [2.007, 8.514, 4.013], [2.007, 2.838, 4.013], [-2.007, 8.514, 4.013], [6.02, 7.095, 6.02], [2.007, 7.095, 6.02], [-6.02, 7.095, 6.02], [-2.007, 7.095, 6.02], [0.0, 5.676, 6.02], [-4.013, 5.676, 6.02], [4.013, 5.676, 6.02], [0.0, 0.0, 6.02], [-4.041, 4.383, 8.116], [-0.016, 9.927, 8.062], [-0.015, 4.323, 8.141], [1.969, 2.841, 8.145], [4.09, 4.253, 8.108], [-2.051, 2.825, 8.141], [-8.121, 6.704, 8.759], [-1.969, 8.413, 8.142], [2.008, 8.591, 7.943], [4.322, 6.437, 9.669], [-4.295, 5.352, 10.542], [0.172, 4.908, 10.629], [1.921, 2.284, 10.67], [1.993, 7.286, 10.042], [0.874, 9.519, 10.699], [-1.751, 7.441, 10.58], [4.453, 4.149, 10.869], [-2.575, 2.994, 10.787], [7.144, 6.081, 10.924], [-3.932, 7.635, 12.396], [-6.568, 5.817, 12.411], [-1.277, 9.554, 12.405], [-0.336, 2.663, 12.422], [-2.117, 5.192, 12.368], [2.267, 4.498, 12.438], [0.52, 7.04, 12.319], [4.962, 6.415, 12.404], [3.204, 8.954, 12.372], [4.519, 4.198, 13.228], [0.974, 9.254, 13.192], [1.879, 2.332, 13.26], [-2.583, 2.968, 13.214], [-4.368, 5.463, 13.233], [-1.696, 7.358, 13.233], [7.223, 6.112, 13.229], [0.069, 4.854, 13.248], [2.742, 6.731, 13.172], [-2.602, 8.619, 14.112], [0.089, 10.522, 14.098], [-5.257, 6.732, 14.129], [-1.696, 1.7, 14.105], [0.977, 3.589, 14.142], [-0.816, 6.106, 14.118], [3.633, 5.473, 14.106], [-3.475, 4.218, 14.095], [1.86, 7.993, 14.076], [3.208, 3.269, 15.068], [0.528, 1.381, 15.062], [5.874, 5.16, 15.052], [-0.361, 8.307, 15.05], [-1.258, 3.903, 15.061], [-3.036, 6.417, 15.065], [-5.715, 4.527, 15.054], [1.412, 5.799, 15.05], [4.094, 7.688, 15.045], [3.646, 5.479, 15.927], [0.972, 3.585, 15.942], [-1.703, 1.692, 15.929], [1.864, 7.997, 15.918], [-0.808, 6.111, 15.938], [-3.484, 4.213, 15.927], [0.082, 10.519, 15.924], [-2.594, 8.631, 15.932], [-5.266, 6.733, 15.944], [2.758, 6.741, 16.818], [0.085, 4.85, 16.829], [-2.595, 2.953, 16.822], [0.976, 9.259, 16.816], [-1.7, 7.37, 16.824], [-4.378, 5.472, 16.826], [7.214, 6.105, 16.823], [4.545, 4.219, 16.824], [1.866, 2.323, 16.832], [0.529, 7.052, 17.747], [-2.147, 5.164, 17.746], [3.2, 8.946, 17.738], [-1.252, 9.571, 17.739], [-3.928, 7.684, 17.75], [-6.609, 5.79, 17.744], [4.986, 6.424, 17.74], [2.318, 4.535, 17.741], [-0.369, 2.643, 17.745], [2.757, 6.74, 18.626], [0.083, 4.847, 18.624], [-2.594, 2.954, 18.625], [0.975, 9.261, 18.622], [-1.701, 7.37, 18.626], [-4.379, 5.477, 18.626], [7.217, 6.11, 18.625], [4.545, 4.218, 18.624], [1.865, 2.322, 18.626], [1.869, 8.001, 19.52], [-0.807, 6.109, 19.521], [-3.486, 4.216, 19.519], [0.082, 10.523, 19.52], [-2.591, 8.632, 19.52], [-5.272, 6.738, 19.521], [-1.704, 1.693, 19.522], [3.652, 5.48, 19.52], [0.974, 3.586, 19.519], [-0.362, 8.321, 20.405], [-3.04, 6.423, 20.402], [-5.719, 4.532, 20.401], [5.88, 5.164, 20.405], [3.204, 3.274, 20.403], [0.522, 1.376, 20.41], [4.1, 7.685, 20.409], [1.418, 5.79, 20.402], [-1.249, 3.904, 20.406], [1.867, 8.0, 21.324], [-0.807, 6.108, 21.322], [-3.487, 4.215, 21.323], [0.082, 10.524, 21.322], [-2.591, 8.633, 21.318], [-5.271, 6.739, 21.318], [-1.702, 1.694, 21.33], [3.651, 5.479, 21.323], [0.973, 3.586, 21.323], [0.974, 9.262, 22.217], [-1.703, 7.368, 22.209], [-4.376, 5.478, 22.209], [7.216, 6.108, 22.225], [4.539, 4.217, 22.21], [1.867, 2.329, 22.21], [-2.59, 2.956, 22.22], [2.755, 6.738, 22.213], [0.085, 4.848, 22.215]]}}], "notes_on_the_results": {"notes": ["the search could add or remove atoms at the chemical potentials given, as if from a reservoir, and the interface energy includes what that gained; had the two crystals been their only source, with pure elements left over, the same cells would give 2.22 J/m², or less if those elements reacted in turn"]}, "run_times": ["structure search with the learned potential PET-MAD, 7 runs (174 to 251 atoms): 678 to 1,379 s each on 16 vCPUs (AMD EPYC).", "r²SCAN relaxation in our DFT code (244 atoms): 308 s on 60 vCPUs (AMD EPYC).", "r²SCAN single point in our DFT code (244 atoms): 636 s on 60 vCPUs (AMD EPYC)."]}